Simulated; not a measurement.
{"formula": "Ca4RhGa", "space_group": "C2/c", "property": "optical response and colour of a metal", "method": {"name": "r²SCAN", "program": "dft", "known_error": "In our tests on 21 metals, its reflectance near 633 nm missed the measured one by 4 percentage points in the median, but by 19 to 28 in copper, TiN and AuAl₂, and in an earlier test by 38 in VN."}, "notes": ["The spectrum is that of independent particles, without local fields or spin–orbit coupling. The free electrons' damping isn't calculated, but taken as 0.1 eV. The transitions between bands are smeared by 0.1 eV, and their lifetimes, which would smooth peaks and dips, are left out.", "A reflectance is a flat surface's at normal incidence, and the colour is that of its mirror reflection in daylight. They and ε are means over polarisations. The film is free-standing and has that mean ε, and the sunlight is AM1.5G. The sphere is far smaller than the wavelength, and a value for a range is a mean over photon energy.", "The lowest plasmon is taken as the first energy at which ε₁ rises through zero with an ε₂ under 2, or under 5 if that zero is sharp. The strongest peak of energy loss can lie far higher. Over 8 eV ε₁ often grazes zero, so the plasmon can be many eV wide, and another zero could have counted. Its energy hasn't been tested against measurement."], "values": {"unscreened_plasma_energy_of_free_electrons_eV": 2.15, "least_unscreened_plasma_energy_over_polarisations_eV": 1.88, "polarisation_of_plasmon_and_onset": "in the direction in which the crystal conducts best", "lowest_plasmon_eV": 10.08, "interband_onset_eV": null, "reflectance_percent": {"450 nm": 48, "550 nm": 57, "633 nm": 59, "650 nm": 60}, "permittivity_at_633_nm": {"ε1": -6.5, "ε2": 12}, "interband_ε2": {"0.5 eV": 63, "0.75 eV": 53, "1 eV": 36, "1.25 eV": 26, "1.5 eV": 21, "2 eV": 12, "3 eV": 5.9, "5 eV": 4.1}, "plasmonic_quality_−ε1/ε2_at_633_nm": 0.55, "colour_CIELAB": {"L*": 80, "a*": -2, "b*": 8, "C*": 8}, "sunlight_absorbed_by_an_opaque_piece_percent": 40, "daylight_through_a_10_nm_film_percent": 39, "width_of_hyperbolic_range_eV": 0.0, "absorption_of_a_small_sphere_in_water_um2_per_um3": {"400 to 700 nm": 32, "700 to 1350 nm": 6.1}, "mean_interband_ε2_from_800_to_2500_nm": 39}, "structure": {"cell": {"a": 9.159, "b": 13.578, "c": 6.241, "beta": 117.63}, "sites": [["Ca", "8f", 0.1186, 0.1713, 0.0782], ["Ca", "8f", 0.2096, 0.4359, 0.3014], ["Rh", "4e", 0, 0.0027, 0.25], ["Ga", "4e", 0, 0.6351, 0.25]], "relaxed_in": "r²SCAN", "starting_structure": "a calculated one from the Alexandria database"}, "ground_state": {"method": "r²SCAN", "program": "dft", "energy_above_hull_meV_per_atom": 29, "magnetic_order": "none"}, "notes_on_the_results": {"notes": ["The free electrons' plasma energy is 2.15 eV (2.4 at 3° from c, 2.1 along b and 1.9 nearly perpendicular to the bc plane). The plasmon is given for light polarised in the direction in which the crystal conducts best. With the transitions between bands, the lowest plasmon lies at 10.08 eV, where that polarisation's ε₁ rises through zero and ε₂, with the free electrons' part, is 0.65.", "For light polarised in the direction in which the crystal conducts best, the ε₂ of the transitions between bands is already over 1 at 0.3 eV, the lowest energy that is looked at, so no onset is given. A clear window, in which it stays under 1 just above the plasmon, is looked for only where the plasmon lies under 5 eV.", "At 633 nm, depending on the polarisation, the reflectance runs from 57 to 63%, a contrast of 7 points by the unrounded values.", "The absorption of a small sphere of it in water has no strong, clear peak between 0.5 and 5 eV, but rises to 90 μm² per μm³ by 5 eV. The sphere's plasmon needs ε₁ near −3.5 and a small ε₂.", "From 0.3 eV, the lowest energy that is looked at, to 0.81 eV, ε₁ is negative for one polarisation and positive for another, and that is the widest of several such stretches. But to count as hyperbolic it has to be larger in size than ε₂ in both, and no such range is 0.05 eV wide. Within that stretch it comes nearest at 0.71 eV, where ε is −8.8 + 52i nearly perpendicular to the ab plane and 11 + 64i at 8° from a."]}, "run_times": {"this_property": ["r²SCAN single point with independent-particle optics (12 atoms, 200 k-points, 100-point k-mesh for the optics, 215 bands, k·p interpolation between the k-points): 64 s on 16 vCPUs (AMD EPYC)."]}}